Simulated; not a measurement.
{"formula": "Ca3(PO4)2", "space_group": "R-3m", "property": "point defect", "of": {"defect": "Li on Ca's site", "site": ["Ca", "6c", 0, 0, 0.2032]}, "method": {"name": "DD-RSH-CAM supercell at one k-point, with the atoms held where r²SCAN left them after a search in PBEsol, and corrected for its size", "program": "VASP 6.6.1, with our DFT code for the band gap and the permittivities, and pydefect 0.10.1 for the correction", "known_error": "Four deep acceptors' levels were 0.4 to 1.2 eV deeper than measured."}, "notes": ["Charges from +1 to −1 were calculated, in a supercell of 78 atoms whose images lie 10.1 Å apart. There, at one mean-value k-point, away from Γ, VASP relaxed eleven defect structures with PBEsol, and then, with r²SCAN, the best at each charge that the defect held. A relaxation stops, often at its first step in the second functional, once it is predicted to gain under 4 meV more in the first or 8 meV in the second, and that gain is counted. One that runs out of steps may have up to 50 meV left. The size correction (after Kumagai and Oba) uses a static permittivity of 9 to 35 by axis. Of two sites it is on the one that is lowest at a charge of −1, by 0.69 eV in PBEsol. Its other charges were started only there, and on another site its levels may differ.", "This Li has no valence electron left to give once the defect's charge is −1, so at +1 the further holes are on the host's atoms. Only the nearest neighbours are listed, so longer bonds may be left out.", "The remaining notes are on the crystal's structure and ground state.", "The measured crystal that matches it was made under high pressure, and may be only metastable at normal pressure.", "A real form can lie above another if it is made at high pressure or temperature. DFT can also misrank two forms, as r²SCAN puts rutile above anatase, and hcp Co above bcc.", "The gap in r²SCAN is typically 20 to 30% too narrow, by our tests."], "caution": "Some of these results are doubtful; see the notes after them.", "structure": {"cell": {"a": 5.245, "c": 18.638}, "sites": [["Ca", "3a", 0, 0, 0], ["Ca", "6c", 0, 0, 0.2032], ["P", "6c", 0, 0, 0.4051], ["O", "6c", 0, 0, 0.3233], ["O", "18h", 0.1602, 0.8398, 0.567]], "relaxed_in": "r²SCAN", "starting_structure": "a measured one from the Crystallography Open Database"}, "values": {"host_band_gap_eV": 9.54, "stable_charges": [1, 0, -1], "further_charges_may_be_stable": true, "transition_levels": [{"charges": "+1/0", "above_valence_band_eV": 0.8, "below_conduction_band_eV": 8.75}, {"charges": "0/-1", "above_valence_band_eV": 1.91, "below_conduction_band_eV": 7.64}]}, "ground_state": {"method": "r²SCAN", "program": "our DFT code", "energy_above_hull_meV_per_atom": 15, "magnetic_order": "none"}, "notes_on_the_results": {"notes": ["VASP then ran DD-RSH-CAM on three of the defect's structures and on the perfect cell, with the atoms held. Those are the states that were stable in r²SCAN or might become so, and the hybrid hasn't tested any other charge. The valence-band top is the perfect cell's highest level, moved by r²SCAN's step from its k-point to the true top, and the gap of 9.5 eV is DD-RSH-CAM's by our DFT code. DD-RSH-CAM's share of exact exchange falls from 100% at short range to 33% at long range, which is the inverse of the crystal's electronic permittivity, and is half way between at 0.3 Å.", "As the Fermi level rises through the gap, the defect's charge goes from +1 to 0, then −1. (+1/0) lies 0.80 eV above the valence-band top and 8.75 eV below the conduction-band bottom. (0/−1) lies 1.91 eV above the valence-band top and 7.64 eV below the conduction-band bottom.", "Counting from the valence-band top, the study from r²SCAN's energies, in HSE06's gap of 7.5 eV, has (0/−1) at 1.31 eV. That puts (0/−1) 6.17 eV below HSE06's conduction-band bottom. That study's energy at a charge of 0 isn't plain r²SCAN's, whose self-interaction tends to spread a carrier. The trapped hole's energy is taken from its orbital, as calculated in the same structure without that carrier.", "At a charge of −1, it has 5 O at 1.84 to 2.81 Å, where Ca had 10 O at 2.24 to 2.68 Å (of which 5 O are now 2.88 to 3.52 Å away), and lies 0.9 Å off the site. At a charge of 0, with one unpaired electron and 87% of the atoms' spin on two O, it has 5 O at 1.83 to 2.66 Å, where Ca had 10 O at 2.24 to 2.68 Å (of which 5 O are now 3.10 to 3.48 Å away), and lies 0.9 Å off the site. At a charge of +1, it has 5 O at 1.97 to 2.81 Å, where Ca had 10 O at 2.24 to 2.68 Å (of which 5 O are now 2.75 to 3.22 Å away), and lies 0.7 Å off the site, and one O atom has moved 1.1 Å towards the defect's site, and two O have formed a bond of 1.53 Å.", "At a charge of 0, DD-RSH-CAM leaves a force of 0.9 eV/Å, net of any in the perfect cell, on an atom, so that state might gain up to some tenths of an eV by relaxing. With self-interaction taken out, the study in r²SCAN traps a hole 1.31 eV from the valence-band top, at a charge of 0. Methods can differ by half an eV or more on such a carrier, even on one structure.", "No starting structure put a second hole into the first one's distortion, so a state with two may lie lower than any here, which would deepen its level or add one.", "In the study in r²SCAN, the last hole at a charge of +1 is bound hardly more deeply, if at all, than one that traps itself in the perfect crystal, which gains 0.99 eV with its self-interaction avoided. So it may belong or pass to the host, and that charge may not be stable. In our tests on nine oxides of Zn, Cd or main-group metals, DD-RSH-CAM's gap was always wider than the measured one, by 0.7 eV on average. So this gap may be too wide, and levels may lie nearer one edge or both than is given.", "The remaining notes are on the crystal's structure and ground state.", "The crystal lies 15 meV per atom above another structure of this formula, one from the Materials Project in space group R3."]}, "run_times": {"this_property": ["Our DFT code, r²SCAN DFPT permittivity and Born charges with their ground state (13 atoms, 108 k-points, further k-points of its own for the field's response): 10 s on 16 vCPUs (AMD EPYC).", "Our DFT code, RPA@r²SCAN dielectric matrix at one q-point with its ground state (13 atoms, 4 k-points, 1,328 empty bands, 150 eV screening cutoff): 24 s on 16 vCPUs (AMD EPYC).", "Our DFT code, DD-RSH-CAM single point (13 atoms, 36 k-points): 17 s on 16 vCPUs (AMD EPYC).", "Our DFT code, DD-RSH-CAM's screened stand-in single point with band energies (13 atoms, 36 k-points, bands at 1 k-point): 22 s on 16 vCPUs (Intel Xeon).", "Our DFT code, r²SCAN single point (13 atoms, 108 k-points): 6 s on 4 vCPUs (Intel Xeon).", "Our DFT code, HSE06 single point with band energies (13 atoms, 36 k-points, bands at 1 k-point): 14 s on 16 vCPUs (AMD EPYC).", "Our DFT code, r²SCAN single point with band energies (13 atoms, 196 k-points, bands at 4 k-points): 7 s on 4 vCPUs (Intel Xeon).", "Our DFT code, r²SCAN DFPT Γ-point phonons, permittivity and Born charges with their ground state (13 atoms, 108 k-points, further k-points of its own for the field's response): 18 s on 16 vCPUs (AMD EPYC).", "pydefect, finite-size charge corrections, 26 runs: 2 to 3 s each on 4 vCPUs, summing to 56 s.", "Its runs, timed or not, include those on the perfect crystal, and the semilocal search for the defect's structures."]}}